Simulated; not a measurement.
{"formula": "Cd2Sn2SbP3", "space_group": "C2", "property": "Seebeck coefficient against doping and temperature", "of": {"carriers": "electrons"}, "method": {"name": "Boltzmann equation at a constant relaxation time, on HSE06's bands with spin–orbit coupling, as our own script fitted them to its levels and r²SCAN's", "program": "The DFT code and BoltzTraP2 26.3.1", "known_error": "In our tests on 16 doped crystals with gaps under 1 eV in r²SCAN, it missed 66 measured coefficients by 20 μV/K in the median, and nine in ten by under 70."}, "notes": ["BoltzTraP2 interpolated the bands from 369 k-points that symmetry leaves distinct, and misses further points near the edges by about 2 meV.", "Each mass is that of one parabolic band with as many electrons and the same conductivity or Seebeck coefficient. Those are of the electrons alone, and count the undoped crystal's own among them.", "The values without an axis are for grains of all orientations side by side. In so low a symmetry the axes are the conductivity's principal ones, which are found anew at each doping and temperature.", "While one sign of carrier conducts, the coefficient depends on how the relaxation time changes with energy, and not on its length. The second set of values has scattering in proportion to the density of states, which in doped crystals missed measurements by more, nearly always falling short, and sometimes had the wrong sign.", "Doping only moves the Fermi level in the static crystal's bands, which is crude at 10²¹ per cm³. Phonon drag and polarons are left out, and whether the crystal can be so doped or so heated isn't calculated."], "caution": "Some of these results are doubtful; see the notes after them.", "structure": {"cell": {"a": 13.273, "b": 6.029, "c": 6.097, "beta": 116.65}, "sites": [["Cd", "4c", 0.1358, 0, 0.8632], ["Sn", "4c", 0.1286, 0.5332, 0.3909], ["Sb", "2a", 0, 0.2603, 0], ["P", "2b", 0, 0.7672, 0.5], ["P", "4c", 0.2505, 0.2739, 0.7393]], "relaxed_in": "r²SCAN+rVV10", "starting_structure": "a calculated one from the Open Quantum Materials Database"}, "values": {"net_doping_per_cm3": [1e+18, 1e+19, 1e+20, 1e+21], "seebeck_coefficient_microvolt_per_K": {"300 K": [-170, -54, null, null], "600 K": [-260, -106, null, null], "900 K": [-321, -157, -98, null]}, "seebeck_coefficient_with_scattering_by_density_of_states_microvolt_per_K": {"300 K": [-120, -18, null, null], "600 K": [-196, -46, null, null], "900 K": [-247, -77, 26, null]}, "seebeck_coefficient_by_axis_microvolt_per_K": {"best conducting": {"300 K": [-170, -54, null, null], "600 K": [-260, -106, null, null], "900 K": [-320, -156, -99, null]}, "second": {"300 K": [-170, -54, null, null], "600 K": [-259, -106, null, null], "900 K": [-321, -157, -99, null]}, "third": {"300 K": [-171, -55, null, null], "600 K": [-261, -106, null, null], "900 K": [-322, -158, -97, null]}}, "conductivity_over_relaxation_time_1e18_per_ohm_m_s": {"300 K": [0.34, 2.6, null, null], "600 K": [0.29, 2.4, null, null], "900 K": [0.26, 2.2, 12, null]}, "conductivity_over_relaxation_time_by_axis_1e18_per_ohm_m_s": {"best conducting": {"300 K": [0.36, 2.8, null, null], "600 K": [0.32, 2.6, null, null], "900 K": [0.28, 2.3, 13, null]}, "second": {"300 K": [0.34, 2.6, null, null], "600 K": [0.29, 2.4, null, null], "900 K": [0.26, 2.2, 12, null]}, "third": {"300 K": [0.3, 2.3, null, null], "600 K": [0.27, 2.2, null, null], "900 K": [0.23, 2.0, 11, null]}}, "undoped_seebeck_coefficient_microvolt_per_K": {"600 K": -463, "900 K": -296}, "undoped_seebeck_coefficient_with_scattering_by_density_of_states_microvolt_per_K": {"600 K": -659, "900 K": -430}, "undoped_seebeck_coefficient_by_axis_microvolt_per_K": {"best conducting": {"600 K": -435, "900 K": -279}, "second": {"600 K": -468, "900 K": -301}, "third": {"600 K": -491, "900 K": -313}}, "undoped_conductivity_over_relaxation_time_1e18_per_ohm_m_s": {"600 K": 0.0013, "900 K": 0.033}, "undoped_conductivity_over_relaxation_time_by_axis_1e18_per_ohm_m_s": {"best conducting": {"600 K": 0.0014, "900 K": 0.036}, "second": {"600 K": 0.0013, "900 K": 0.033}, "third": {"600 K": 0.0012, "900 K": 0.029}}, "undoped_carriers_of_each_sign_per_cm3": {"600 K": 3600000000000000.0, "900 K": 1.1e+17}, "fermi_level_above_the_conduction_band_bottom_eV": {"300 K": [0.03, 0.19, null, null], "600 K": [-0.02, 0.17, null, null], "900 K": [-0.09, 0.13, 0.49, null]}, "conductivity_mass_in_electron_masses": {"300 K": [0.084, 0.11, null, null], "600 K": [0.096, 0.12, null, null], "900 K": [0.11, 0.13, 0.23, null]}, "seebeck_mass_in_electron_masses": {"300 K": [0.074, 0.085, null, null], "600 K": [0.079, 0.09, null, null], "900 K": [0.089, 0.1, 0.25, null]}, "highest_power_factor_over_relaxation_time_1e10_W_per_m_K2_s": {"300 K": 1.0, "600 K": 4.1, "900 K": 12}, "doping_at_that_power_factor_per_cm3": {"300 K": 2e+18, "600 K": 8e+19, "900 K": 1e+20}, "seebeck_coefficient_at_that_power_factor_microvolt_per_K": {"300 K": -134, "600 K": -61, "900 K": -99}, "with_a_coefficient_of_at_least_100_microvolt_per_K": {"highest_power_factor_over_relaxation_time_1e10_W_per_m_K2_s": {"600 K": 2.7, "900 K": 7.2}, "doping_at_that_power_factor_per_cm3": {"600 K": 6e+18, "900 K": 5e+19}, "seebeck_coefficient_at_that_power_factor_microvolt_per_K": {"600 K": -132, "900 K": -100}}, "gap_of_these_bands_eV": 0.79}, "ground_state": {"method": "r²SCAN+rVV10", "program": "dft", "energy_above_hull_meV_per_atom": 25, "magnetic_order": "none"}, "notes_on_the_results": {"notes": ["The bands are r²SCAN's, corrected by a fit to HSE06's own levels at 50 k-points. Near the edges the fit misses a point that is left out of it by about 2 meV, on average.", "The bands have a gap of 0.79 eV, against a gap of 0.44 eV in r²SCAN with spin–orbit coupling. HSE06 was made self-consistent on a thin k-mesh, which can widen a narrow gap by about 0.05 eV.", "Within 0.3 eV of their bottom, the conduction bands have minima at Γ (one valley).", "The undoped values hang on the gap, and the coefficient above all on the assumption that electrons and holes have the same relaxation time. At 600 K they hold only for a perfect crystal, since a real one's defects can outnumber so few carriers. At 300 K the gap is too wide for the sums to give them.", "A null Seebeck coefficient at one doping is where the Fermi level would lie over 0.5 eV beyond the gap, which wasn't calculated.", "The highest power factor is sought among the dopings of 10¹⁷ to 10²¹ per cm³ that give the coefficient the carriers' own sign, and leave the Fermi level within 0.5 eV of the gap. At 600 and 900 K it is still rising at one of those limits. At 600 and 900 K its coefficient is under 100 μV/K in size, so the carriers' own conduction of heat would leave a poor thermoelectric.", "The remaining notes are on the crystal's structure and ground state.", "In r²SCAN+rVV10, a gap as narrow as this crystal's is often half the real one, or less."]}, "run_times": {"this_property": ["r²SCAN single point, 2 runs (8 atoms): 21 s (50 k-points) and 29 s (200 k-points) on 4 vCPUs.", "r²SCAN single point with band energies, 2 runs (8 atoms, 120 k-points): 11 s (bands at 5 k-points) and 71 s (bands at 180 k-points) on 4 vCPUs.", "r²SCAN+SOC single point with band energies, 8 runs (8 atoms, 96 k-points): from 16 s (bands at 4 k-points) to 45 s (bands at 83 k-points) on 16 vCPUs (AMD EPYC), summing to 4.1 min.", "Gaussian-process model of a hybrid's correction to the bands, 3 runs: 2 s each on 4 vCPUs (AMD EPYC), summing to 6 s.", "HSE06+SOC single point with band energies, 2 runs (8 atoms, 16 k-points, light settings): 4.1 min (bands at 19 k-points) and 4.4 min (bands at 24 k-points) on 16 vCPUs (AMD EPYC).", "BoltzTraP2, band interpolation and Boltzmann transport (8 atoms, 10 bands, 369 irreducible k-points): 17 s on 4 vCPUs (AMD EPYC).", "BoltzTraP2, band interpolation and search for valleys (8 atoms, 10 bands, 369 irreducible k-points): 17 s on 4 vCPUs (AMD EPYC).", "Together these used 3.5 vCPU-hours."]}}